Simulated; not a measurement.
{"material": "amorphous Dy₀.₆Zr₀.₄O₁.₇ on GaN", "family": "amorphous insulators on GaN and silicon carbide", "design": {"channel": "GaN", "host": "Dy", "guest": "Zr", "share": 0.4, "nitrogen": 0}, "what": "one periodic stack of partly crystallised Dy₀.₆Zr₀.₄O₁.₇ and GaN(0001), with two interfaces", "formula": "Dy24Ga120Zr16H18N120O77", "method": "Quenched from the melt with the learned potential PET-MAD, and partly relaxed in r²SCAN (our DFT code) with the channel's inner planes held. The barriers use this stack's line-up, HSE06 edges for the channel, and dielectric-dependent PBE0 edges for the vibrating glass. The channel is two mirrored halves, whose backs are capped with hydrogen and face each other across a gap.", "check_against_measurements": {"summary": "Barriers for holes were compared with 18 photoemission values from three groups, mostly of simple oxides on GaN. A change of insulator within one group's values was 0.63 eV off, against 1.03 eV for predicting no change, but among the metal oxides alone it was hardly better than predicting no change. Barriers for electrons failed the same check (1.6 eV off, no better than no change), and oxynitrides, the interface's own dipole and the other properties are unchecked.", "properties": {"barrier for holes": {"bar": "missed, with an error in a change of 0.63 eV, where 0.5 was allowed and predicting no change gives 1.03", "least_change_taken_as_resolved": "0.65 eV"}}, "failed": {"barrier for electrons": "an error in a change of 1.63 eV, against a bar of 0.50 and 1.60 for predicting no change"}}, "known_limit": "Against 12 measured cases on GaN and SiC, ten of this method's conduction edges were within about 0.8 eV, as often high as low. MgO's was about 3 eV too low, and that of an oxide of Al and Ti 1.5 eV too high. So a change in the barrier for electrons between insulators was no better than predicting none. Where our DFT code holds a lanthanide's 4f shell in the core, it uses pslibrary's PAW files with an added f projector. That projector was set by agreement with VASP, so a repeat in VASP isn't wholly independent.", "caveats": ["The learned potential treated Dy as Y. DFT has Dy with its 4f shell in the core, so the edges leave out any 4f levels.", "By our own rule, a cell is partly crystallised if its cations' strongest Bragg peak is over half a perfect crystal's. Glassy ones have 0.15 to 0.4 of it, and some lie between.", "The hybrid's gaps of these glasses can miss those of real films by about 2 eV either way. Silica's is 9.9 eV against a measured 8.9 (Afanas'ev and Stesmans, 2000), and MgO's barriers on GaN are 2.3 eV for holes and 0.1 for electrons, against a measured 1.2 and 2.8 (Supardan and colleagues, 2019)."], "quench_ps": 13.8, "partly_crystallised": true, "strongest_bragg_peak_of_the_cations": 0.584, "barriers_ev": {"electrons": 1.103, "holes": 1.527}, "r2scan_gap_at_one_k_point_ev": 2.386, "largest_force_left_ev_angstrom": 0.05, "structure_from_learned_potential": {"lattice_angstrom": [[9.567, 5.524, 0.0], [-9.567, 5.524, 0.0], [0.0, 0.0, 45.271]], "sites_fractional": [["Ga", 0.9964, 0.4995, 0.6195], ["Ga", 0.173, 0.8309, 0.621], ["Ga", 0.0013, 0.0021, 0.6208], ["Ga", 0.17, 0.3414, 0.6213], ["Ga", 0.3367, 0.6694, 0.6184], ["Ga", 0.3335, 0.166, 0.6185], ["Ga", 0.5023, 0.4998, 0.6197], ["Ga", 0.6674, 0.8323, 0.6217], ["Ga", 0.5021, 0.0005, 0.6171], ["Ga", 0.6664, 0.3345, 0.6188], ["Ga", 0.8352, 0.6686, 0.622], ["Ga", 0.8358, 0.1662, 0.6184], ["N", 0.1666, 0.6649, 0.6055], ["N", 0.3335, 0.9984, 0.605], ["N", 0.1662, 0.1707, 0.6065], ["N", 0.3367, 0.5022, 0.6055], ["N", 0.5044, 0.8346, 0.605], ["N", 0.5, 0.3327, 0.6051], ["N", 0.6694, 0.6673, 0.6062], ["N", 0.8339, 0.9974, 0.606], ["N", 0.6693, 0.169, 0.605], ["N", 0.8316, 0.5021, 0.6056], ["N", 0.0054, 0.8351, 0.6076], ["N", 0.001, 0.3351, 0.6055], ["Ga", 0.1666, 0.6667, 0.5625], ["Ga", 0.3327, 0.9993, 0.5621], ["Ga", 0.166, 0.1674, 0.563], ["Ga", 0.3335, 0.4997, 0.5625], ["Ga", 0.5012, 0.8331, 0.5622], ["Ga", 0.5002, 0.3337, 0.5622], ["Ga", 0.6674, 0.667, 0.5631], ["Ga", 0.833, 0.9988, 0.5628], ["Ga", 0.6674, 0.1675, 0.562], ["Ga", 0.8331, 0.5008, 0.5626], ["Ga", 0.0007, 0.8334, 0.5635], ["Ga", 0.0007, 0.3339, 0.5625], ["N", 0.0, 0.5, 0.5483], ["N", 0.1667, 0.8333, 0.5483], ["N", 0.0, 0.0, 0.5483], ["N", 0.1667, 0.3333, 0.5483], ["N", 0.3333, 0.6667, 0.5483], ["N", 0.3333, 0.1667, 0.5483], ["N", 0.5, 0.5, 0.5483], ["N", 0.6667, 0.8333, 0.5483], ["N", 0.5, 0.0, 0.5483], ["N", 0.6667, 0.3333, 0.5483], ["N", 0.8333, 0.6667, 0.5483], ["N", 0.8333, 0.1667, 0.5483], ["Ga", 0.0, 0.5, 0.505], ["Ga", 0.1667, 0.8333, 0.505], ["Ga", 0.0, 0.0, 0.505], ["Ga", 0.1667, 0.3333, 0.505], ["Ga", 0.3333, 0.6667, 0.505], ["Ga", 0.3333, 0.1667, 0.505], ["Ga", 0.5, 0.5, 0.505], ["Ga", 0.6667, 0.8333, 0.505], ["Ga", 0.5, 0.0, 0.505], ["Ga", 0.6667, 0.3333, 0.505], ["Ga", 0.8333, 0.6667, 0.505], ["Ga", 0.8333, 0.1667, 0.505], ["N", 0.1667, 0.6667, 0.4909], ["N", 0.3333, 1.0, 0.4909], ["N", 0.1667, 0.1667, 0.4909], ["N", 0.3333, 0.5, 0.4909], ["N", 0.5, 0.8333, 0.4909], ["N", 0.5, 0.3333, 0.4909], ["N", 0.6667, 0.6667, 0.4909], ["N", 0.8333, 1.0, 0.4909], ["N", 0.6667, 0.1667, 0.4909], ["N", 0.8333, 0.5, 0.4909], ["N", 0.0, 0.8333, 0.4909], ["N", 1.0, 0.3333, 0.4909], ["Ga", 0.1667, 0.6667, 0.4477], ["Ga", 0.3333, 1.0, 0.4477], ["Ga", 0.1667, 0.1667, 0.4477], ["Ga", 0.3333, 0.5, 0.4477], ["Ga", 0.5, 0.8333, 0.4477], ["Ga", 0.5, 0.3333, 0.4477], ["Ga", 0.6667, 0.6667, 0.4477], ["Ga", 0.8333, 1.0, 0.4477], ["Ga", 0.6667, 0.1667, 0.4477], ["Ga", 0.8333, 0.5, 0.4477], ["Ga", 0.0, 0.8333, 0.4477], ["Ga", 1.0, 0.3333, 0.4477], ["N", 0.0, 0.5, 0.4335], ["N", 0.1667, 0.8333, 0.4335], ["N", 0.0, 0.0, 0.4335], ["N", 0.1667, 0.3333, 0.4335], ["N", 0.3333, 0.6667, 0.4335], ["N", 0.3333, 0.1667, 0.4335], ["N", 0.5, 0.5, 0.4335], ["N", 0.6667, 0.8333, 0.4335], ["N", 0.5, 0.0, 0.4335], ["N", 0.6667, 0.3333, 0.4335], ["N", 0.8333, 0.6667, 0.4335], ["N", 0.8333, 0.1667, 0.4335], ["Ga", 0.0, 0.5, 0.3903], ["Ga", 0.1667, 0.8333, 0.3903], ["Ga", 0.0, 0.0, 0.3903], ["Ga", 0.1667, 0.3333, 0.3903], ["Ga", 0.3333, 0.6667, 0.3903], ["Ga", 0.3333, 0.1667, 0.3903], ["Ga", 0.5, 0.5, 0.3903], ["Ga", 0.6667, 0.8333, 0.3903], ["Ga", 0.5, 0.0, 0.3903], ["Ga", 0.6667, 0.3333, 0.3903], ["Ga", 0.8333, 0.6667, 0.3903], ["Ga", 0.8333, 0.1667, 0.3903], ["N", 0.1667, 0.6667, 0.3762], ["N", 0.3333, 1.0, 0.3762], ["N", 0.1667, 0.1667, 0.3762], ["N", 0.3333, 0.5, 0.3762], ["N", 0.5, 0.8333, 0.3762], ["N", 0.5, 0.3333, 0.3762], ["N", 0.6667, 0.6667, 0.3762], ["N", 0.8333, 1.0, 0.3762], ["N", 0.6667, 0.1667, 0.3762], ["N", 0.8333, 0.5, 0.3762], ["N", 0.0, 0.8333, 0.3762], ["N", 1.0, 0.3333, 0.3762], ["H", 0.3333, 1.0, 0.3536], ["H", 0.1667, 0.1667, 0.3536], ["H", 0.3333, 0.5, 0.3536], ["H", 0.5, 0.8333, 0.3536], ["H", 0.6667, 0.6667, 0.3536], ["H", 0.6667, 0.1667, 0.3536], ["H", 0.8333, 0.5, 0.3536], ["H", 0.0, 0.8333, 0.3536], ["H", 1.0, 0.3333, 0.3536], ["Ga", 0.9882, 0.4931, 0.9991], ["Ga", 0.1622, 0.8268, 0.9989], ["Ga", 0.9991, 0.0051, 0.9999], ["Ga", 0.1633, 0.3333, 0.9996], ["Ga", 0.3318, 0.6644, 0.9995], ["Ga", 0.3275, 0.1601, 0.0005], ["Ga", 0.497, 0.4986, 0.0002], ["Ga", 0.6651, 0.8307, 0.9982], ["Ga", 0.4939, 0.9986, 0.9995], ["Ga", 0.6615, 0.3323, 0.0016], ["Ga", 0.8325, 0.6672, 0.0026], ["Ga", 0.8225, 0.1615, 0.0019], ["N", 0.161, 0.6585, 0.0131], ["N", 0.3269, 0.9936, 0.0144], ["N", 0.165, 0.1681, 0.0146], ["N", 0.3304, 0.4991, 0.0142], ["N", 0.4987, 0.8328, 0.0127], ["N", 0.4942, 0.3306, 0.014], ["N", 0.6633, 0.6653, 0.0143], ["N", 0.8274, 0.9961, 0.0142], ["N", 0.6582, 0.1648, 0.0152], ["N", 0.8281, 0.4978, 0.0152], ["N", 0.0006, 0.8367, 0.0138], ["N", 0.9935, 0.3297, 0.0136], ["Ga", 0.1661, 0.6656, 0.0567], ["Ga", 0.3326, 0.999, 0.0572], ["Ga", 0.1665, 0.167, 0.0573], ["Ga", 0.3329, 0.4999, 0.0572], ["Ga", 0.5002, 0.8335, 0.0566], ["Ga", 0.4991, 0.333, 0.0573], ["Ga", 0.6659, 0.6668, 0.0574], ["Ga", 0.8325, 0.9988, 0.0573], ["Ga", 0.6653, 0.1662, 0.0578], ["Ga", 0.8332, 0.4995, 0.0579], ["Ga", 0.0013, 0.8346, 0.0571], ["Ga", 0.9997, 0.3333, 0.057], ["N", 0.0, 0.5, 0.0715], ["N", 0.1667, 0.8333, 0.0715], ["N", 0.0, 0.0, 0.0715], ["N", 0.1667, 0.3333, 0.0715], ["N", 0.3333, 0.6667, 0.0715], ["N", 0.3333, 0.1667, 0.0715], ["N", 0.5, 0.5, 0.0715], ["N", 0.6667, 0.8333, 0.0715], ["N", 0.5, 0.0, 0.0715], ["N", 0.6667, 0.3333, 0.0715], ["N", 0.8333, 0.6667, 0.0715], ["N", 0.8333, 0.1667, 0.0715], ["Ga", 0.0, 0.5, 0.1147], ["Ga", 0.1667, 0.8333, 0.1147], ["Ga", 0.0, 0.0, 0.1147], ["Ga", 0.1667, 0.3333, 0.1147], ["Ga", 0.3333, 0.6667, 0.1147], ["Ga", 0.3333, 0.1667, 0.1147], ["Ga", 0.5, 0.5, 0.1147], ["Ga", 0.6667, 0.8333, 0.1147], ["Ga", 0.5, 0.0, 0.1147], ["Ga", 0.6667, 0.3333, 0.1147], ["Ga", 0.8333, 0.6667, 0.1147], ["Ga", 0.8333, 0.1667, 0.1147], ["N", 0.1667, 0.6667, 0.1289], ["N", 0.3333, 1.0, 0.1289], ["N", 0.1667, 0.1667, 0.1289], ["N", 0.3333, 0.5, 0.1289], ["N", 0.5, 0.8333, 0.1289], ["N", 0.5, 0.3333, 0.1289], ["N", 0.6667, 0.6667, 0.1289], ["N", 0.8333, 1.0, 0.1289], ["N", 0.6667, 0.1667, 0.1289], ["N", 0.8333, 0.5, 0.1289], ["N", 0.0, 0.8333, 0.1289], ["N", 1.0, 0.3333, 0.1289], ["Ga", 0.1667, 0.6667, 0.1721], ["Ga", 0.3333, 1.0, 0.1721], ["Ga", 0.1667, 0.1667, 0.1721], ["Ga", 0.3333, 0.5, 0.1721], ["Ga", 0.5, 0.8333, 0.1721], ["Ga", 0.5, 0.3333, 0.1721], ["Ga", 0.6667, 0.6667, 0.1721], ["Ga", 0.8333, 1.0, 0.1721], ["Ga", 0.6667, 0.1667, 0.1721], ["Ga", 0.8333, 0.5, 0.1721], ["Ga", 0.0, 0.8333, 0.1721], ["Ga", 1.0, 0.3333, 0.1721], ["N", 0.0, 0.5, 0.1862], ["N", 0.1667, 0.8333, 0.1862], ["N", 0.0, 0.0, 0.1862], ["N", 0.1667, 0.3333, 0.1862], ["N", 0.3333, 0.6667, 0.1862], ["N", 0.3333, 0.1667, 0.1862], ["N", 0.5, 0.5, 0.1862], ["N", 0.6667, 0.8333, 0.1862], ["N", 0.5, 0.0, 0.1862], ["N", 0.6667, 0.3333, 0.1862], ["N", 0.8333, 0.6667, 0.1862], ["N", 0.8333, 0.1667, 0.1862], ["Ga", 0.0, 0.5, 0.2295], ["Ga", 0.1667, 0.8333, 0.2295], ["Ga", 0.0, 0.0, 0.2295], ["Ga", 0.1667, 0.3333, 0.2295], ["Ga", 0.3333, 0.6667, 0.2295], ["Ga", 0.3333, 0.1667, 0.2295], ["Ga", 0.5, 0.5, 0.2295], ["Ga", 0.6667, 0.8333, 0.2295], ["Ga", 0.5, 0.0, 0.2295], ["Ga", 0.6667, 0.3333, 0.2295], ["Ga", 0.8333, 0.6667, 0.2295], ["Ga", 0.8333, 0.1667, 0.2295], ["N", 0.1667, 0.6667, 0.2436], ["N", 0.3333, 1.0, 0.2436], ["N", 0.1667, 0.1667, 0.2436], ["N", 0.3333, 0.5, 0.2436], ["N", 0.5, 0.8333, 0.2436], ["N", 0.5, 0.3333, 0.2436], ["N", 0.6667, 0.6667, 0.2436], ["N", 0.8333, 1.0, 0.2436], ["N", 0.6667, 0.1667, 0.2436], ["N", 0.8333, 0.5, 0.2436], ["N", 0.0, 0.8333, 0.2436], ["N", 1.0, 0.3333, 0.2436], ["H", 0.3333, 1.0, 0.2661], ["H", 0.1667, 0.1667, 0.2661], ["H", 0.3333, 0.5, 0.2661], ["H", 0.5, 0.8333, 0.2661], ["H", 0.6667, 0.6667, 0.2661], ["H", 0.6667, 0.1667, 0.2661], ["H", 0.8333, 0.5, 0.2661], ["H", 0.0, 0.8333, 0.2661], ["H", 1.0, 0.3333, 0.2661], ["O", 0.8406, 0.6741, 0.6629], ["Zr", 0.12, 0.5527, 0.8116], ["O", 0.3418, 0.698, 0.7131], ["O", 0.166, 0.3693, 0.6616], ["O", 0.7443, 0.6418, 0.9086], ["O", 0.8087, 0.2104, 0.905], ["O", 0.8305, 0.1589, 0.6594], ["Dy", 0.9683, 0.1894, 0.9336], ["O", 0.4243, 0.3752, 0.8532], ["Dy", 0.8281, 0.8286, 0.693], ["O", 0.6364, 0.6977, 0.8371], ["O", 0.6663, 0.1584, 0.8542], ["Dy", 0.8697, 0.8441, 0.9322], ["O", 0.8123, 0.016, 0.8326], ["O", 0.1616, 0.3354, 0.9589], ["O", 0.6453, 0.7581, 0.7242], ["O", 0.9674, 0.9863, 0.7877], ["Dy", 0.1478, 0.6197, 0.9333], ["O", 0.1286, 0.8452, 0.7763], ["Zr", 0.4777, 0.707, 0.8091], ["Zr", 0.6791, 0.1693, 0.6819], ["O", 0.1486, 0.2638, 0.9013], ["O", 0.8814, 0.0231, 0.7181], ["Dy", 0.7076, 0.9617, 0.7461], ["O", 0.3108, 0.5729, 0.84], ["Dy", 0.684, 0.1098, 0.8083], ["Zr", 0.4969, 0.6608, 0.9332], ["O", 0.496, 0.4875, 0.6604], ["Zr", 0.7965, 0.5137, 0.9335], ["O", 0.3457, 0.6619, 0.9574], ["O", 0.4623, 0.4833, 0.7238], ["Dy", 0.0865, 0.0623, 0.8765], ["O", 0.3438, 0.6857, 0.6591], ["O", 0.4875, 0.4995, 0.9592], ["O", 0.1704, 0.8039, 0.9588], ["O", 0.3021, 0.7071, 0.7926], ["O", 0.3715, 0.0894, 0.8353], ["O", 0.5748, 0.007, 0.7143], ["O", 0.2126, 0.2371, 0.7806], ["O", 0.4401, 0.4967, 0.9016], ["Zr", 0.3791, 0.8637, 0.6883], ["Zr", 0.9718, 0.6995, 0.7514], ["Dy", 0.1466, 0.5365, 0.6881], ["O", 0.9928, 0.3809, 0.8373], ["O", 0.5137, 0.0031, 0.6582], ["O", 0.3179, 0.149, 0.8965], ["Zr", 0.8319, 0.8453, 0.8153], ["O", 0.0966, 0.3728, 0.7215], ["Dy", 0.6955, 0.9952, 0.8763], ["O", 0.432, 0.5505, 0.7808], ["O", 0.7259, 0.299, 0.7834], ["O", 0.6314, 0.3589, 0.8387], ["O", 0.0066, 0.5769, 0.7237], ["O", 0.962, 0.5478, 0.7857], ["Dy", 0.2659, 0.405, 0.7498], ["Dy", 0.6305, 0.5398, 0.8684], ["O", 0.7887, 0.1508, 0.9616], ["O", 0.3602, 0.1067, 0.7745], ["Zr", 0.0274, 0.735, 0.8714], ["Dy", 0.3918, 0.2772, 0.8086], ["O", 0.2083, 0.8358, 0.663], ["Dy", 0.8359, 0.3694, 0.8692], ["O", 0.9542, 0.5615, 0.9019], ["O", 0.9998, 0.0043, 0.6627], ["O", 0.9785, 0.8666, 0.8467], ["O", 0.8422, 0.6676, 0.962], ["O", 0.8107, 0.6763, 0.7853], ["O", 0.6581, 0.8047, 0.7831], ["Dy", 0.3253, 0.3113, 0.9342], ["O", 0.9819, 0.5087, 0.6598], ["Zr", 0.3424, 0.7381, 0.8715], ["O", 0.7733, 0.6049, 0.7284], ["Zr", 0.6198, 0.6093, 0.756], ["O", 0.6652, 0.3385, 0.9595], ["O", 0.6618, 0.813, 0.6624], ["O", 0.5776, 0.431, 0.7822], ["Zr", 0.4913, 0.1901, 0.8703], ["O", 0.0554, 0.8799, 0.9039], ["O", 0.9859, 0.0261, 0.9598], ["Dy", 0.924, 0.3635, 0.7526], ["O", 0.1093, 0.4106, 0.7823], ["O", 0.8587, 0.5785, 0.8478], ["O", 0.485, 0.8688, 0.8378], ["O", 0.317, 0.1451, 0.9601], ["O", 0.5685, 0.2571, 0.7154], ["Zr", 0.4847, 0.0989, 0.7432], ["O", 0.2301, 0.7917, 0.8976], ["Dy", 0.434, 0.3152, 0.6907], ["Zr", 0.6492, 0.1728, 0.9354], ["O", 0.1703, 0.7316, 0.8417], ["O", 0.2176, 0.1835, 0.7147], ["O", 0.8808, 0.0042, 0.8998], ["O", 0.491, 0.0185, 0.9588], ["O", 0.3278, 0.1529, 0.6587], ["Dy", 0.141, 0.038, 0.7562], ["O", 0.2366, 0.5558, 0.8949], ["O", 0.5267, 0.9887, 0.7756], ["O", 0.52, 0.7936, 0.8969], ["O", 0.1612, 0.2301, 0.8428], ["O", 0.6635, 0.8042, 0.9565], ["Dy", 0.0121, 0.1934, 0.6897], ["O", 0.8272, 0.296, 0.7093], ["O", 0.9575, 0.4866, 0.9581], ["O", 0.5061, 0.0593, 0.9015], ["O", 0.319, 0.9718, 0.7176], ["O", 0.0177, 0.8621, 0.7225], ["Dy", 0.1687, 0.9892, 0.6853], ["Zr", 0.7529, 0.4715, 0.8037], ["Dy", 0.8235, 0.5026, 0.69], ["O", 0.6556, 0.3539, 0.9004], ["Dy", 0.0209, 0.1991, 0.806], ["O", 0.6617, 0.325, 0.6606], ["Zr", 0.2695, 0.4073, 0.8697], ["Dy", 0.3139, 0.9088, 0.8038], ["O", 0.8438, 0.1504, 0.7743], ["Dy", 0.4908, 0.6464, 0.6876], ["Dy", 0.2965, 0.9783, 0.929]]}, "structure_after_r2scan": {"lattice_angstrom": [[9.567, 5.524, 0.0], [-9.567, 5.524, 0.0], [0.0, 0.0, 45.271]], "sites_fractional": [["Ga", 0.9963, 0.4992, 0.6197], ["Ga", 0.1737, 0.8329, 0.6217], ["Ga", 0.0015, 0.0032, 0.6211], ["Ga", 0.1693, 0.3412, 0.6218], ["Ga", 0.3375, 0.6701, 0.6191], ["Ga", 0.3354, 0.1686, 0.6185], ["Ga", 0.5031, 0.5003, 0.6203], ["Ga", 0.6692, 0.8332, 0.622], ["Ga", 0.503, 0.001, 0.6182], ["Ga", 0.6673, 0.3339, 0.619], ["Ga", 0.8361, 0.6702, 0.6208], ["Ga", 0.8362, 0.1676, 0.6185], ["N", 0.167, 0.6661, 0.6062], ["N", 0.3351, 0.9998, 0.6055], ["N", 0.1671, 0.1714, 0.6067], ["N", 0.3371, 0.5025, 0.606], ["N", 0.5053, 0.8356, 0.6055], ["N", 0.5021, 0.3346, 0.6052], ["N", 0.6693, 0.668, 0.6061], ["N", 0.8345, 0.9989, 0.6062], ["N", 0.6691, 0.1685, 0.6051], ["N", 0.8322, 0.5024, 0.6055], ["N", 0.007, 0.8372, 0.6075], ["N", 0.0014, 0.3357, 0.6055], ["Ga", 0.1666, 0.6668, 0.5628], ["Ga", 0.3331, 0.9995, 0.5624], ["Ga", 0.1661, 0.1677, 0.5632], ["Ga", 0.3337, 0.4998, 0.5629], ["Ga", 0.5014, 0.8334, 0.5625], ["Ga", 0.5005, 0.334, 0.5623], ["Ga", 0.667, 0.667, 0.5631], ["Ga", 0.8331, 0.999, 0.5629], ["Ga", 0.6671, 0.1672, 0.5621], ["Ga", 0.8332, 0.5007, 0.5625], ["Ga", 0.0013, 0.834, 0.5635], ["Ga", 0.0008, 0.334, 0.5626], ["N", 0.0, 0.5, 0.5483], ["N", 0.1667, 0.8333, 0.5483], ["N", 0.0, 0.0, 0.5483], ["N", 0.1667, 0.3333, 0.5483], ["N", 0.3333, 0.6667, 0.5483], ["N", 0.3333, 0.1667, 0.5483], ["N", 0.5, 0.5, 0.5483], ["N", 0.6667, 0.8333, 0.5483], ["N", 0.5, 0.0, 0.5483], ["N", 0.6667, 0.3333, 0.5483], ["N", 0.8333, 0.6667, 0.5483], ["N", 0.8333, 0.1667, 0.5483], ["Ga", 0.0, 0.5, 0.505], ["Ga", 0.1667, 0.8333, 0.505], ["Ga", 0.0, 0.0, 0.505], ["Ga", 0.1667, 0.3333, 0.505], ["Ga", 0.3333, 0.6667, 0.505], ["Ga", 0.3333, 0.1667, 0.505], ["Ga", 0.5, 0.5, 0.505], ["Ga", 0.6667, 0.8333, 0.505], ["Ga", 0.5, 0.0, 0.505], ["Ga", 0.6667, 0.3333, 0.505], ["Ga", 0.8333, 0.6667, 0.505], ["Ga", 0.8333, 0.1667, 0.505], ["N", 0.1667, 0.6667, 0.4909], ["N", 0.3333, 1.0, 0.4909], ["N", 0.1667, 0.1667, 0.4909], ["N", 0.3333, 0.5, 0.4909], ["N", 0.5, 0.8333, 0.4909], ["N", 0.5, 0.3333, 0.4909], ["N", 0.6667, 0.6667, 0.4909], ["N", 0.8333, 1.0, 0.4909], ["N", 0.6667, 0.1667, 0.4909], ["N", 0.8333, 0.5, 0.4909], ["N", 0.0, 0.8333, 0.4909], ["N", 1.0, 0.3333, 0.4909], ["Ga", 0.1667, 0.6667, 0.4477], ["Ga", 0.3333, 1.0, 0.4477], ["Ga", 0.1667, 0.1667, 0.4477], ["Ga", 0.3333, 0.5, 0.4477], ["Ga", 0.5, 0.8333, 0.4477], ["Ga", 0.5, 0.3333, 0.4477], ["Ga", 0.6667, 0.6667, 0.4477], ["Ga", 0.8333, 1.0, 0.4477], ["Ga", 0.6667, 0.1667, 0.4477], ["Ga", 0.8333, 0.5, 0.4477], ["Ga", 0.0, 0.8333, 0.4477], ["Ga", 1.0, 0.3333, 0.4477], ["N", 0.0, 0.5, 0.4335], ["N", 0.1667, 0.8333, 0.4335], ["N", 0.0, 0.0, 0.4335], ["N", 0.1667, 0.3333, 0.4335], ["N", 0.3333, 0.6667, 0.4335], ["N", 0.3333, 0.1667, 0.4335], ["N", 0.5, 0.5, 0.4335], ["N", 0.6667, 0.8333, 0.4335], ["N", 0.5, 0.0, 0.4335], ["N", 0.6667, 0.3333, 0.4335], ["N", 0.8333, 0.6667, 0.4335], ["N", 0.8333, 0.1667, 0.4335], ["Ga", 0.0, 0.5, 0.3903], ["Ga", 0.1667, 0.8333, 0.3903], ["Ga", 0.0, 0.0, 0.3903], ["Ga", 0.1667, 0.3333, 0.3903], ["Ga", 0.3333, 0.6667, 0.3903], ["Ga", 0.3333, 0.1667, 0.3903], ["Ga", 0.5, 0.5, 0.3903], ["Ga", 0.6667, 0.8333, 0.3903], ["Ga", 0.5, 0.0, 0.3903], ["Ga", 0.6667, 0.3333, 0.3903], ["Ga", 0.8333, 0.6667, 0.3903], ["Ga", 0.8333, 0.1667, 0.3903], ["N", 0.1667, 0.6667, 0.3762], ["N", 0.3333, 1.0, 0.3762], ["N", 0.1667, 0.1667, 0.3762], ["N", 0.3333, 0.5, 0.3762], ["N", 0.5, 0.8333, 0.3762], ["N", 0.5, 0.3333, 0.3762], ["N", 0.6667, 0.6667, 0.3762], ["N", 0.8333, 1.0, 0.3762], ["N", 0.6667, 0.1667, 0.3762], ["N", 0.8333, 0.5, 0.3762], ["N", 0.0, 0.8333, 0.3762], ["N", 1.0, 0.3333, 0.3762], ["H", 0.3333, 1.0, 0.3536], ["H", 0.1667, 0.1667, 0.3536], ["H", 0.3333, 0.5, 0.3536], ["H", 0.5, 0.8333, 0.3536], ["H", 0.6667, 0.6667, 0.3536], ["H", 0.6667, 0.1667, 0.3536], ["H", 0.8333, 0.5, 0.3536], ["H", 0.0, 0.8333, 0.3536], ["H", 1.0, 0.3333, 0.3536], ["Ga", 0.9919, 0.4944, 0.9993], ["Ga", 0.165, 0.828, 0.9985], ["Ga", 0.0012, 0.0054, 0.9996], ["Ga", 0.1667, 0.3341, 0.9996], ["Ga", 0.335, 0.6661, 0.0003], ["Ga", 0.3298, 0.1609, 0.0003], ["Ga", 0.4987, 0.5006, 0.9998], ["Ga", 0.6671, 0.8309, 0.9969], ["Ga", 0.4968, 0.9998, 0.9993], ["Ga", 0.6642, 0.3337, 0.0007], ["Ga", 0.833, 0.6665, 0.0012], ["Ga", 0.8254, 0.1621, 0.0015], ["N", 0.1636, 0.6602, 0.0133], ["N", 0.3296, 0.9945, 0.0142], ["N", 0.167, 0.1682, 0.0145], ["N", 0.3326, 0.4999, 0.0145], ["N", 0.5027, 0.8347, 0.0127], ["N", 0.4972, 0.3324, 0.0135], ["N", 0.6657, 0.6667, 0.0138], ["N", 0.8291, 0.9961, 0.0137], ["N", 0.6614, 0.1666, 0.0148], ["N", 0.8306, 0.499, 0.0147], ["N", 0.0013, 0.8356, 0.0131], ["N", 0.9963, 0.3303, 0.0135], ["Ga", 0.1662, 0.6658, 0.0568], ["Ga", 0.3328, 0.999, 0.0571], ["Ga", 0.1667, 0.167, 0.0573], ["Ga", 0.3331, 0.4998, 0.0573], ["Ga", 0.5012, 0.834, 0.0565], ["Ga", 0.4995, 0.3333, 0.057], ["Ga", 0.6663, 0.6671, 0.057], ["Ga", 0.8323, 0.9986, 0.0569], ["Ga", 0.6655, 0.1666, 0.0576], ["Ga", 0.8332, 0.4998, 0.0576], ["Ga", 0.001, 0.8343, 0.0567], ["Ga", 0.0, 0.3333, 0.0569], ["N", 0.0, 0.5, 0.0715], ["N", 0.1667, 0.8333, 0.0715], ["N", 0.0, 0.0, 0.0715], ["N", 0.1667, 0.3333, 0.0715], ["N", 0.3333, 0.6667, 0.0715], ["N", 0.3333, 0.1667, 0.0715], ["N", 0.5, 0.5, 0.0715], ["N", 0.6667, 0.8333, 0.0715], ["N", 0.5, 0.0, 0.0715], ["N", 0.6667, 0.3333, 0.0715], ["N", 0.8333, 0.6667, 0.0715], ["N", 0.8333, 0.1667, 0.0715], ["Ga", 0.0, 0.5, 0.1147], ["Ga", 0.1667, 0.8333, 0.1147], ["Ga", 0.0, 0.0, 0.1147], ["Ga", 0.1667, 0.3333, 0.1147], ["Ga", 0.3333, 0.6667, 0.1147], ["Ga", 0.3333, 0.1667, 0.1147], ["Ga", 0.5, 0.5, 0.1147], ["Ga", 0.6667, 0.8333, 0.1147], ["Ga", 0.5, 0.0, 0.1147], ["Ga", 0.6667, 0.3333, 0.1147], ["Ga", 0.8333, 0.6667, 0.1147], ["Ga", 0.8333, 0.1667, 0.1147], ["N", 0.1667, 0.6667, 0.1289], ["N", 0.3333, 1.0, 0.1289], ["N", 0.1667, 0.1667, 0.1289], ["N", 0.3333, 0.5, 0.1289], ["N", 0.5, 0.8333, 0.1289], ["N", 0.5, 0.3333, 0.1289], ["N", 0.6667, 0.6667, 0.1289], ["N", 0.8333, 1.0, 0.1289], ["N", 0.6667, 0.1667, 0.1289], ["N", 0.8333, 0.5, 0.1289], ["N", 0.0, 0.8333, 0.1289], ["N", 1.0, 0.3333, 0.1289], ["Ga", 0.1667, 0.6667, 0.1721], ["Ga", 0.3333, 1.0, 0.1721], ["Ga", 0.1667, 0.1667, 0.1721], ["Ga", 0.3333, 0.5, 0.1721], ["Ga", 0.5, 0.8333, 0.1721], ["Ga", 0.5, 0.3333, 0.1721], ["Ga", 0.6667, 0.6667, 0.1721], ["Ga", 0.8333, 1.0, 0.1721], ["Ga", 0.6667, 0.1667, 0.1721], ["Ga", 0.8333, 0.5, 0.1721], ["Ga", 0.0, 0.8333, 0.1721], ["Ga", 1.0, 0.3333, 0.1721], ["N", 0.0, 0.5, 0.1862], ["N", 0.1667, 0.8333, 0.1862], ["N", 0.0, 0.0, 0.1862], ["N", 0.1667, 0.3333, 0.1862], ["N", 0.3333, 0.6667, 0.1862], ["N", 0.3333, 0.1667, 0.1862], ["N", 0.5, 0.5, 0.1862], ["N", 0.6667, 0.8333, 0.1862], ["N", 0.5, 0.0, 0.1862], ["N", 0.6667, 0.3333, 0.1862], ["N", 0.8333, 0.6667, 0.1862], ["N", 0.8333, 0.1667, 0.1862], ["Ga", 0.0, 0.5, 0.2295], ["Ga", 0.1667, 0.8333, 0.2295], ["Ga", 0.0, 0.0, 0.2295], ["Ga", 0.1667, 0.3333, 0.2295], ["Ga", 0.3333, 0.6667, 0.2295], ["Ga", 0.3333, 0.1667, 0.2295], ["Ga", 0.5, 0.5, 0.2295], ["Ga", 0.6667, 0.8333, 0.2295], ["Ga", 0.5, 0.0, 0.2295], ["Ga", 0.6667, 0.3333, 0.2295], ["Ga", 0.8333, 0.6667, 0.2295], ["Ga", 0.8333, 0.1667, 0.2295], ["N", 0.1667, 0.6667, 0.2436], ["N", 0.3333, 1.0, 0.2436], ["N", 0.1667, 0.1667, 0.2436], ["N", 0.3333, 0.5, 0.2436], ["N", 0.5, 0.8333, 0.2436], ["N", 0.5, 0.3333, 0.2436], ["N", 0.6667, 0.6667, 0.2436], ["N", 0.8333, 1.0, 0.2436], ["N", 0.6667, 0.1667, 0.2436], ["N", 0.8333, 0.5, 0.2436], ["N", 0.0, 0.8333, 0.2436], ["N", 1.0, 0.3333, 0.2436], ["H", 0.3333, 1.0, 0.2661], ["H", 0.1667, 0.1667, 0.2661], ["H", 0.3333, 0.5, 0.2661], ["H", 0.5, 0.8333, 0.2661], ["H", 0.6667, 0.6667, 0.2661], ["H", 0.6667, 0.1667, 0.2661], ["H", 0.8333, 0.5, 0.2661], ["H", 0.0, 0.8333, 0.2661], ["H", 1.0, 0.3333, 0.2661], ["O", 0.8432, 0.6765, 0.6617], ["Zr", 0.121, 0.556, 0.8114], ["O", 0.3364, 0.7024, 0.7136], ["O", 0.1601, 0.3671, 0.6619], ["O", 0.8105, 0.6589, 0.9016], ["O", 0.8169, 0.2108, 0.9047], ["O", 0.8321, 0.1656, 0.6594], ["Dy", 0.978, 0.1915, 0.9333], ["O", 0.443, 0.369, 0.8555], ["Dy", 0.8361, 0.8252, 0.6941], ["O", 0.6437, 0.6931, 0.8352], ["O", 0.6764, 0.163, 0.8536], ["Dy", 0.8793, 0.8464, 0.9311], ["O", 0.8226, 0.017, 0.8336], ["O", 0.1697, 0.3364, 0.9589], ["O", 0.6514, 0.7723, 0.7239], ["O", 0.9831, 0.9911, 0.7892], ["Dy", 0.1612, 0.6256, 0.9337], ["O", 0.1311, 0.8397, 0.7751], ["Zr", 0.488, 0.7141, 0.8088], ["Zr", 0.6782, 0.1638, 0.6835], ["O", 0.1637, 0.2756, 0.9006], ["O", 0.9203, 0.0162, 0.7226], ["Dy", 0.733, 0.9849, 0.744], ["O", 0.3257, 0.5792, 0.8415], ["Dy", 0.685, 0.0979, 0.8089], ["Zr", 0.4928, 0.6638, 0.9319], ["O", 0.5022, 0.4917, 0.6612], ["Zr", 0.8162, 0.514, 0.9322], ["O", 0.3511, 0.6682, 0.9588], ["O", 0.4726, 0.4934, 0.7231], ["Dy", 0.103, 0.0695, 0.8762], ["O", 0.3457, 0.6872, 0.6597], ["O", 0.4882, 0.5054, 0.959], ["O", 0.1741, 0.8067, 0.9585], ["O", 0.305, 0.7068, 0.7939], ["O", 0.3764, 0.0891, 0.8357], ["O", 0.5672, 0.0014, 0.7156], ["O", 0.2185, 0.2393, 0.7799], ["O", 0.4726, 0.5078, 0.9012], ["Zr", 0.3772, 0.8722, 0.6911], ["Zr", 0.9723, 0.695, 0.7504], ["Dy", 0.1488, 0.538, 0.6875], ["O", 0.0062, 0.3808, 0.8368], ["O", 0.5181, 0.0048, 0.6595], ["O", 0.3283, 0.1559, 0.8969], ["Zr", 0.8421, 0.8497, 0.8154], ["O", 0.1014, 0.3783, 0.7213], ["Dy", 0.7111, 0.0044, 0.8769], ["O", 0.4399, 0.5652, 0.7786], ["O", 0.7047, 0.2811, 0.779], ["O", 0.6406, 0.358, 0.8366], ["O", 0.9853, 0.5533, 0.7227], ["O", 0.9574, 0.537, 0.7846], ["Dy", 0.2726, 0.4052, 0.7489], ["Dy", 0.6539, 0.5445, 0.8669], ["O", 0.798, 0.1539, 0.9611], ["O", 0.3648, 0.1088, 0.7747], ["Zr", 0.0269, 0.7332, 0.8732], ["Dy", 0.3909, 0.2734, 0.8094], ["O", 0.2104, 0.8446, 0.6636], ["Dy", 0.8478, 0.3712, 0.8678], ["O", 0.9755, 0.5518, 0.9009], ["O", 0.9996, 0.0071, 0.6629], ["O", 0.9844, 0.8674, 0.8476], ["O", 0.8364, 0.662, 0.9602], ["O", 0.8145, 0.6765, 0.7834], ["O", 0.6702, 0.8203, 0.7832], ["Dy", 0.3362, 0.3161, 0.9346], ["O", 0.9771, 0.5023, 0.6601], ["Zr", 0.3558, 0.7463, 0.8715], ["O", 0.7788, 0.6219, 0.7257], ["Zr", 0.6266, 0.6233, 0.7555], ["O", 0.6735, 0.341, 0.9586], ["O", 0.6705, 0.8172, 0.6627], ["O", 0.5749, 0.434, 0.7811], ["Zr", 0.5004, 0.1969, 0.8698], ["O", 0.0753, 0.893, 0.9044], ["O", 0.992, 0.0258, 0.9594], ["Dy", 0.9293, 0.3569, 0.7524], ["O", 0.1167, 0.4143, 0.7819], ["O", 0.8696, 0.5745, 0.8462], ["O", 0.4969, 0.8759, 0.8371], ["O", 0.3234, 0.1483, 0.9599], ["O", 0.6064, 0.2754, 0.7152], ["Zr", 0.5095, 0.1193, 0.7465], ["O", 0.239, 0.7924, 0.8979], ["Dy", 0.4481, 0.3204, 0.692], ["Zr", 0.6563, 0.1734, 0.9352], ["O", 0.1744, 0.7296, 0.8426], ["O", 0.2317, 0.1985, 0.7152], ["O", 0.8978, 0.0117, 0.8995], ["O", 0.498, 0.0212, 0.9586], ["O", 0.3378, 0.1656, 0.6587], ["Dy", 0.1441, 0.0378, 0.755], ["O", 0.2817, 0.575, 0.8993], ["O", 0.5253, 0.9868, 0.7761], ["O", 0.5384, 0.806, 0.8961], ["O", 0.189, 0.2421, 0.8418], ["O", 0.6669, 0.8043, 0.9548], ["Dy", 0.0044, 0.1925, 0.6914], ["O", 0.8219, 0.205, 0.7161], ["O", 0.9667, 0.4899, 0.958], ["O", 0.5145, 0.0649, 0.9011], ["O", 0.3376, 0.0054, 0.7173], ["O", 0.0344, 0.853, 0.7206], ["Dy", 0.176, 0.0048, 0.6853], ["Zr", 0.7481, 0.4625, 0.8007], ["Dy", 0.8188, 0.508, 0.688], ["O", 0.6717, 0.3625, 0.8993], ["Dy", 0.0346, 0.2072, 0.807], ["O", 0.6661, 0.3238, 0.6606], ["Zr", 0.2972, 0.4176, 0.8704], ["Dy", 0.3161, 0.9096, 0.8033], ["O", 0.854, 0.1541, 0.7773], ["Dy", 0.4957, 0.6549, 0.6877], ["Dy", 0.3035, 0.9823, 0.9284]]}, "definitions": "The barrier for holes is the channel's valence edge less the insulator's, and that for electrons is the insulator's conduction edge less the channel's. By our own rule, the glass's valence edge passes over one filled level for every 20 anions, which in oxides usually puts it 0.2 to 0.7 eV under the highest, and with nitrogen can put it further. Its conduction edge passes over up to as many empty levels that are spread over fewer than ten atoms.", "run_times": ["r²SCAN and HSE06 on the channel's crystal in our DFT code (4 atoms): 11 s on 16 vCPUs (Intel Xeon).", "melt, quench and vibrations of the glass with PET-MAD, 6 runs (100 atoms): 1,843 to 2,062 s each on 4 vCPUs (AMD EPYC).", "r²SCAN relaxation of the glass in our DFT code, 6 runs (100 atoms): 295 to 882 s each on 16 vCPUs (Intel Xeon).", "levels of the glass in our DFT code, once with HSE06 and twice with dielectric-dependent PBE0, 6 runs (100 atoms): 363 to 774 s each on 16 vCPUs (Intel Xeon).", "melt and quench of the insulator on the channel with PET-MAD, 10 runs (285 atoms): 1,331 to 2,233 s each on 16 vCPUs (AMD EPYC).", "r²SCAN relaxation of the stack in our DFT code, 10 runs (375 atoms): 444 to 1,521 s each on 16 vCPUs (Intel Xeon)."]}